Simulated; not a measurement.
{"formula": "TiC", "space_group": "Fm-3m", "property": "relaxed structure and ground state", "method": {"name": "B3LYP", "program": "dft", "in_general": "The crystal is relaxed with density functional theory in a plane-wave PAW code, using B3LYP, a hybrid functional that was fitted to molecules, with a fifth of exact exchange, with spin. DFT starts from a learned potential's guess (PET-MAD or PET-OMat) where that lies near the starting structure, and from the starting structure too where the guess goes far. A few collinear magnetic orders are tried wherever a moment survives, and the relaxation keeps the starting symmetry unless such an order lowers it. All this is at 0 K, for perfectly ordered crystals, without zero-point energy, spin–orbit coupling, a Hubbard U or long-range dispersion forces. Here r²SCAN relaxes each crystal first and searches its magnetic orders. B3LYP then relaxes it again on a coarser k-mesh, and its energy is corrected to the usual mesh by the change that r²SCAN shows between the two. In HSE06, where we tested it, that leaves an error of about 2 meV per atom in an insulator, and up to 20 in a metal. Where both functionals give a crystal no moments and a gap of over 0.15 eV, and r²SCAN shows that the coarser mesh displaces its structure, that is corrected in the same way."}, "notes": ["B3LYP began from r²SCAN's result, and ran on a coarser k-mesh. Its energy is corrected to the usual mesh by the change that r²SCAN shows between the two, which in a metal leaves it uncertain by 5 to 20 meV per atom."], "structure": {"cell": {"a": 4.343}, "sites": [["Ti", "4a", 0, 0, 0], ["C", "4b", 0.5, 0.5, 0.5]], "relaxed_in": "B3LYP", "starting_structure": "a measured one from the Crystallography Open Database", "before_relaxation": {"space_group": "Fm-3m", "cell": {"a": 4.328}, "sites": [["Ti", "4a", 0, 0, 0], ["C", "4b", 0.5, 0.5, 0.5]]}}, "values": {"volume_Å3_per_atom": 10.24, "density_g_per_cm3": 4.86, "band_gap_eV": 0.0, "magnetic_order": "none"}, "measured": ["Measured at an unlisted temperature: a = 4.328 Å (Acta Chemica Scandinavica A 32, 89, 1978; COD 9012564). The relaxed volume is 1.0% larger."], "notes_on_the_results": {"notes": ["Relaxed TiC: space group Fm-3m, 2 atoms in the primitive cell, 10.24 Å³ per atom, 4.86 g/cm³", "Neighbours: Ti has 6 C at 2.17 Å and 12 Ti at 3.07 Å [TiC₆ octahedron]. C has 6 Ti at 2.17 Å.", "Formation energy: −0.942 eV per atom, from hcp Ti (space group P6_3/mmc) and graphite (space group P6_3/mmc).", "Magnetism: no moments. No lower state with moments came from a search in r²SCAN, or from a start with high spins in B3LYP.", "r²SCAN had relaxed the crystal to 10.13 Å³ per atom.", "Band gap (B3LYP): none, so it is a metal."]}, "run_times": {"this_calculation": ["r²SCAN single point, 6 runs (2 atoms): from 4 s (432 k-points, spin-polarised) to 7 s (22×22×22 k-mesh) on 4 vCPUs, summing to 31 s.", "r²SCAN relaxation, 2 runs (2 atoms): 6 s (16×16×16 k-mesh, 5 steps) and 10 s (22×22×22 k-mesh, 4 steps) on 4 vCPUs (Intel Xeon).", "B3LYP single point, 3 runs (2 atoms, 13×13×13 k-mesh): from 24 s to 2.1 min (spin-polarised) on 16 vCPUs, summing to 3.8 min.", "B3LYP relaxation (2 atoms, 13×13×13 k-mesh, 4 steps): 80 s on 16 vCPUs (AMD EPYC).", "Together these used 85 vCPU-minutes."]}}